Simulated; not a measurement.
{"formula": "GaS", "space_group": "R3m", "property": "lattice thermal conductivity", "of": {"temperature_K": 600}, "method": {"name": "the phonons' Boltzmann equation with three-phonon, four-phonon and isotope scattering, and wave-like tunnelling between branches, on forces from r²SCAN+rVV10", "program": "The DFT code, phono3py 4.13 and FourPhonon 1.3, with our own scripts for the force constants", "known_error": "In our test of r²SCAN+rVV10 near 300 K on 14 crystals of layers or chains, and none of molecules, it was typically a factor of 1.4 from the measured value, and mostly too high."}, "notes": ["The conductivity is a mean over directions, for the perfect lattice as it is at 0 K, whether or not that survives to this temperature.", "The force constants were fitted to the forces in 150 randomly displaced supercells, with Born charges found by perturbation theory with r²SCAN.", "Across weak bonds the value is the least sure: in three layered crystals, other random supercells moved it by 11 to 24%, and the ratio of the best direction to the worst by up to 37%.", "The strongest bonds set the cubic forces' share, which says little of a loosely held atom.", "The carriers' medians are weighted by the heat that each mode carries, and that of the free path needn't be the product of the other two. These medians follow whichever modes still carry the heat, so more scattering can raise them.", "The carriers' speed along a direction is only its part that way, and the figures that name no direction are of the mean.", "Branches are counted from the lowest at each wavevector.", "The phonons' mesh has 3,969 wavevectors, and a listed mode's share of the heat is that of all its equivalent wavevectors together. The modes nearest Γ also stand for the longer waves that the mesh misses, so their shares, and those of the lowest frequencies, depend on the mesh. The four-phonon rates are sampled at random, so the lifetime and share of a mode that is scattered mostly that way can be far off.", "Tunnelling between branches is in the conductivity, and is left out of the shares of the heat and of the medians.", "The grains' walls are taken to scatter every phonon. The values by axis within one grain have the bulk crystal's tunnelling.", "An element's sites are numbered in the order in which the structure lists them.", "Wavevectors q are in the reciprocal axes of the conventional cell.", "The remaining notes are on the crystal's structure and ground state.", "The gap in r²SCAN+rVV10 is typically 20 to 30% too narrow, by our tests."], "structure": {"cell": {"a": 3.58, "c": 23.282}, "sites": [["Ga", "3a", 0, 0, 0], ["Ga", "3a", 0, 0, 0.1047], ["S", "3a", 0, 0, 0.2874], ["S", "3a", 0, 0, 0.484]], "relaxed_in": "r²SCAN+rVV10", "starting_structure": "a calculated one from the Alexandria database"}, "values": {"conductivity_W_per_m_K": 12, "conductivity_by_axis_W_per_m_K": {"a": 17, "b": 17, "c": 1.2}, "isotopically_pure_conductivity_W_per_m_K": 12, "conductivity_in_100_nm_grains_W_per_m_K": 7.1, "conductivity_by_axis_within_one_100_nm_grain_W_per_m_K": {"a": 10, "b": 10, "c": 0.64}, "frequency_below_which_heat_is_carried_in_100_nm_grains_cm-1": {"50%": 84, "90%": 141}, "percent_of_heat_by_the_lowest_three_branches_in_100_nm_grains": 66, "lattice_thermal_diffusivity_mm2_per_s": 6.3, "isochoric_heat_capacity_MJ_per_m3_K": 1.87, "heat_carriers": {"median_free_path_nm": 54, "median_speed_km_per_s": 2.6, "median_lifetime_ps": 18, "percent_of_heat_capacity_that_carries_half_the_heat": 2.7}, "heat_carriers_along_the_best_direction": {"median_speed_km_per_s": 2.2, "median_lifetime_ps": 17, "percent_of_heat_capacity_that_carries_half_the_heat": 1.8}, "heat_carriers_along_the_worst_direction": {"median_speed_km_per_s": 1.5, "median_lifetime_ps": 39, "percent_of_heat_capacity_that_carries_half_the_heat": 0.1}, "frequency_below_which_heat_is_carried_cm-1": {"50%": 72, "90%": 133}, "percent_of_heat_by_frequency_cm-1": {"0 to 20": 6, "20 to 40": 19, "40 to 60": 16, "60 to 80": 17, "80 to 100": 15, "100 to 120": 11, "120 to 140": 9, "140 to 160": 5, "over 160": 3}, "percent_of_heat_by_branch": {"1": 16, "2": 25, "3": 32, "4": 10, "5": 14, "6": 1, "7 to 12": 2}, "modes_that_carry_the_most_heat": [{"branch": 3, "at": "q = (1/21, 0, 0)", "equivalent_wavevectors": 6, "frequency_cm-1": 29, "speed_km_per_s": 5.5, "lifetime_ps": 87, "percent_of_heat": 3.3}, {"branch": 3, "at": "q = (0, 1/21, 1/3)", "equivalent_wavevectors": 6, "frequency_cm-1": 30, "speed_km_per_s": 5.2, "lifetime_ps": 94, "percent_of_heat": 2.8}, {"branch": 2, "at": "q = (1/21, 0, 0)", "equivalent_wavevectors": 6, "frequency_cm-1": 17, "speed_km_per_s": 3.3, "lifetime_ps": 140, "percent_of_heat": 1.9}, {"branch": 3, "at": "q = (1/21, 0, 1/3)", "equivalent_wavevectors": 6, "frequency_cm-1": 31, "speed_km_per_s": 5.3, "lifetime_ps": 59, "percent_of_heat": 1.8}, {"branch": 3, "at": "q = (1/21, 1/21, 1/3)", "equivalent_wavevectors": 12, "frequency_cm-1": 49, "speed_km_per_s": 4.9, "lifetime_ps": 32, "percent_of_heat": 1.4}, {"branch": 2, "at": "q = (1/21, 0, 1/3)", "equivalent_wavevectors": 6, "frequency_cm-1": 18, "speed_km_per_s": 3.0, "lifetime_ps": 100, "percent_of_heat": 1.0}, {"branch": 3, "at": "q = (1/21, 1/21, 0)", "equivalent_wavevectors": 6, "frequency_cm-1": 48, "speed_km_per_s": 5.0, "lifetime_ps": 36, "percent_of_heat": 0.9}, {"branch": 3, "at": "q = (1/21, 1/21, 2/3)", "equivalent_wavevectors": 12, "frequency_cm-1": 50, "speed_km_per_s": 4.7, "lifetime_ps": 24, "percent_of_heat": 0.8}], "heat_capacity_weighted_anharmonic_linewidth_percent_of_frequency": 1.3, "cubic_forces_at_classical_thermal_displacements_percent_of_harmonic": 24, "four_phonon_percent_of_heat_carrying_phonons_scattering": 20, "tunnelling_percent_of_conductivity": 1}, "ground_state": {"method": "r²SCAN+rVV10", "program": "dft", "energy_above_hull_meV_per_atom": 0, "magnetic_order": "none"}, "notes_on_the_results": {"notes": ["The conductivity would be 33% higher without four-phonon scattering, and 13% lower in the relaxation-time approximation.", "Our own correction for the longest sound waves, which phono3py's mesh samples poorly, gives 6% of the conductivity.", "By the fitted force constants, the lowest optical mode at Γ is 75 cm⁻¹, moving the atoms mostly perpendicular to c, with 72% of its kinetic energy on Ga (36% on Ga1 and 36% on Ga2) and 28% on S (14% on S2 and 14% on S1); and the lowest mode of the waves that double the cell, at q = (0, 0, 3/2), is 23 cm⁻¹, moving the atoms mostly perpendicular to c, with 69% of its kinetic energy on Ga (36% on Ga1 and 34% on Ga2) and 31% on S (16% on S1 and 15% on S2). Under 40 cm⁻¹ the fit can be off by tens of cm⁻¹, and can hide a weak instability.", "A separate calculation of its harmonic spectrum, by frozen waves, found no imaginary mode at its own wavevectors."]}, "run_times": {"this_property": ["Drawing of randomly displaced supercells: 1 s on 4 vCPUs (Intel Xeon).", "r²SCAN+rVV10 single point, 40 runs: from 7 s (28 atoms, 12 k-points) to 19 s (32 atoms, 24 k-points) on 16 vCPUs, summing to 7.2 min.", "r²SCAN+rVV10 single point, 114 runs: from 9 s (20 atoms, 12 k-points) to 33 s (24 atoms, 15 k-points) on 4 vCPUs (AMD EPYC), summing to 35 min.", "r²SCAN DFPT permittivity and Born charges with their ground state (4 atoms, 242 k-points, 512-point k-mesh for the density and further k-points of its own for the field's response): 40 s on 4 vCPUs (AMD EPYC).", "phono3py and FourPhonon, phonon Boltzmann transport with three-phonon scattering and randomly sampled four-phonon processes, after a fit of force constants to given forces (4 atoms, 3,969 three-phonon q-points): 5.3 min on 16 vCPUs (AMD EPYC).", "Together these used 5.7 vCPU-hours."]}}